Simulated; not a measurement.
{"formula": "SmRh3B", "space_group": "Pm-3m", "property": "relaxed structure and formation energy", "method": {"name": "r²SCAN", "program": "our DFT code", "known_error": "On compounds of trivalent lanthanides with 4f in the core in our tests, it missed measured volumes by 1.5% and five formation enthalpies by 0.1 eV per atom on average. Its competing phases and elements may have used one too. Put on one zero, their energies agreed within 0.13 meV per atom in nine of ten, but about one magnetic run in fifty ended in another state."}, "notes": ["A learned potential took the relaxation's first steps, and DFT finished it. No distortion of lower symmetry was looked for, except any that an order of spins or orbitals brings, so the crystal may be unstable against one.", "The hull is built from a list of measured and predicted phases of these elements, in the same method. Most of those were relaxed by a learned potential and then loosely by DFT, which in a few left the potential's cell as it was.", "The states at the Fermi level are averaged over about 0.1 eV.", "Our list of phases has no other structure of this formula, so none was compared.", "Sm is calculated as trivalent, with its 4f electrons held in the core, so their moment and levels are left out. Its PAW file is pslibrary's, regenerated with an added f projector that was set by agreement with VASP.", "Holding 4f in the core leaves false steps in formation energy from one lanthanide to the next. The energy above the hull mostly cancels these steps. A frozen 4f shell overstates the lanthanides' contraction. In our r²SCAN tests against measured cells, insulators' volumes were typically 2% too large with Pr or Nd and 1 to 2% too small with Dy to Tm, against 0.5% too large with Y, La or Lu."], "caution": "Some of these results are doubtful; see the notes after them.", "values": {"formation_energy_eV_per_atom": -0.799, "energy_above_hull_meV_per_atom": 0, "band_gap_eV": 0.0, "states_at_fermi_level_per_eV_per_atom": 0.57, "unenhanced_sommerfeld_coefficient_mJ_per_K2_per_mol_of_atoms": 1.34, "density_g_per_cm3": 10.5, "volume_Å3_per_atom": 14.86, "magnetic_order_without_4f_moments": "ferromagnetic", "kind_of_order_is_decided_in_this_method": false, "net_moment_without_4f_moments_μB_per_formula_unit": 0.58, "dimensions_of_bonding": 3, "is_polar": false, "nearest_neighbours_Å": {"Rh–B": 2.1, "Sm–Rh": 2.97}, "neighbours": {"Sm": "12 Rh at 2.97 Å [cuboctahedron]", "Rh": "2 B at 2.10 Å (180° apart), 4 Sm at 2.97 Å and 8 Rh at 2.97 Å", "B": "6 Rh at 2.10 Å [BRh₆ octahedron]"}, "lowest_mixture_of_other_formulas": [{"formula": "Sm5Rh15B4", "space_group": "P4/mmm", "share_of_atoms": 0.828, "formation_energy_eV_per_atom": -0.742, "structure_is_from": "the Materials Project"}, {"formula": "Sm2Rh5B4", "space_group": "Fmmm", "share_of_atoms": 0.114, "formation_energy_eV_per_atom": -0.783, "structure_is_by_analogy": true}, {"formula": "Sm2Rh9B6", "space_group": "P6/mmm", "share_of_atoms": 0.059, "formation_energy_eV_per_atom": -0.705, "structure_is_by_analogy": true}], "energy_above_that_mixture_meV_per_atom": -54}, "measured": ["Measured at an unlisted temperature: a = 4.195 Å (Takei and Shishido, Journal of the Less Common Metals, 1984; COD 1511314). The relaxed volume is 0.7% larger.", "Measured: volume 14.76 Å³/atom (diffraction)."], "structure": {"cell": {"a": 4.204}, "sites": [["Sm", "1a", 0, 0, 0], ["Rh", "3c", 0, 0.5, 0.5], ["B", "1b", 0.5, 0.5, 0.5]], "relaxed_in": "r²SCAN", "before_relaxation": {"source": "a measured one from the Crystallography Open Database", "space_group": "Pm-3m", "cell": {"a": 4.195}, "sites": [["Sm", "1a", 0, 0, 0], ["Rh", "3c", 0, 0.5, 0.5], ["B", "1b", 0.5, 0.5, 0.5]]}}, "notes_on_the_results": {"notes": ["The formation energy is relative to rhombohedral Sm, fcc Rh and α-rhombohedral B.", "The relaxed crystal is itself among the listed phases, one from the Materials Project, and the Materials Project or the COD lists a sample in its space group.", "The magnetic order is undecided, since the lowest states are too close to rank with confidence. DFT often gives a metal weak moments, outside its 4f shells, that the real one lacks, so this one's may not be real."]}, "run_times": {"relaxation_and_ground_state": ["Our DFT code, r²SCAN single point, 11 runs: from 6 s (5 atoms, 500 k-points, light settings) to 42 s (10 atoms, 216 k-points, spin-polarised, light settings) on 4 vCPUs (AMD EPYC), summing to 3.0 min.", "Our DFT code, r²SCAN relaxation (5 atoms, 500 k-points, 4 steps): 9 s on 4 vCPUs (AMD EPYC).", "Our DFT code, r²SCAN single point with band energies (5 atoms, 1,372 k-points, bands at 118 k-points, spin-polarised): 18 s on 4 vCPUs (AMD EPYC).", "Together these used 14 vCPU-minutes."]}}